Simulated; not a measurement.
{"formula": "NdNi2In", "space_group": "Pmma", "property": "electric field gradients and quadrupole couplings", "method": {"name": "r²SCAN", "program": "our DFT code", "known_error": "In our tests on 74 crystals, 83 quadrupole couplings of various elements lay typically 10% from the measured ones, and within 25% four times in five, though small ones can be far off."}, "notes": ["The gradients are for atoms at rest. Vzz is the tensor's principal value of largest size. A coupling is the size of eQVzz/h, for the isotope's tabulated quadrupole moment Q (Stone, IAEA, INDC(NDS)-0833, 2021). A site's number counts its element's sites in the structure's order.", "Spin–orbit coupling is left out, which can move the gradients at and beside In. In our tests it moved some heavy elements' by next to nothing, and Bi's in Bi₂Se₃ by over half.", "In our tests on five metals of lanthanides with 4f in the core, each relaxed in both codes, our DFT code's and VASP's gradients at atoms other than the lanthanide and Pt differed by up to a quarter, and small ones and their asymmetries by more.", "Any hyperfine field from the 4f moments of Nd is left out.", "The remaining notes are on the crystal's structure and ground state.", "Nd is calculated as trivalent, with its 4f electrons held in the core, so their moment and levels are left out. Its PAW file is pslibrary's, regenerated with an added f projector that was set by agreement with VASP."], "caution": "Some of these results are doubtful; see the notes after them.", "structure": {"cell": {"a": 5.172, "b": 4.051, "c": 7.104}, "sites": [["Nd", "2e", 0.25, 0, 0.2748], ["Ni", "2b", 0, 0.5, 0], ["Ni", "2e", 0.25, 0, 0.895], ["In", "2f", 0.25, 0.5, 0.6603]], "relaxed_in": "r²SCAN", "starting_structure": "a calculated one from the Materials Project"}, "values": {"sites": {"Nd": {"Vzz_1e21_V_per_m2": null}, "Ni1": {"Vzz_1e21_V_per_m2": 1.61, "asymmetry": 0.53, "isotope": "61Ni", "quadrupole_coupling_size_MHz": 6.32, "highest_NQR_line_MHz": 3.3}, "Ni2": {"Vzz_1e21_V_per_m2": 1.89, "asymmetry": 0.65, "isotope": "61Ni", "quadrupole_coupling_size_MHz": 7.39, "highest_NQR_line_MHz": 3.95}, "In": {"Vzz_1e21_V_per_m2": 5.83, "asymmetry": 0.06, "Vzz_axis": "along a", "isotope": "115In", "quadrupole_coupling_size_MHz": 109, "highest_NQR_line_MHz": 18.1}}}, "ground_state": {"method": "r²SCAN", "program": "our DFT code", "energy_above_hull_meV_per_atom": 0, "magnetic_order_without_4f_moments": "none"}, "notes_on_the_results": {"notes": ["In 10²¹ V/m², Vzz comes out as +3.58 (asymmetry 0.81) at Nd. That isn't given as a value, since the 4f electrons are frozen as a round shell, which leaves out their own gradient.", "By Löwdin's projections, In's p orbital along the axis of Vzz holds 0.76 electrons, and the two across it 0.82 each on average. These counts move charge from anions to cations, so they compare only between sites with like neighbours, and to about 0.03 electron. In our tests an imbalance of under 0.2 electron followed the gradient poorly.", "The gradient at Ni1 and Ni2 is less sure than the known error says. In our repeats of gradients over 0.3 × 10²¹ V/m² that passed our other checks, our DFT code's and VASP's sizes differed by over a quarter at 17 of 48 sites of Ni and 12 of 44 of Ir, against 4% of all others.", "At Ni1 and Ni2, a coarser mesh of k-points may change the gradient by up to a quarter, or by 0.04 × 10²¹ V/m² where it is small.", "Where the asymmetry is near 1, Vzz's sign and axis say little."]}, "run_times": {"this_property": ["Our DFT code, r²SCAN single point with electric field gradients, 2 runs (8 atoms): 18 s (1,296 k-points) and 31 s (2,464 k-points) on 16 vCPUs (AMD EPYC).", "Our DFT code, r²SCAN single point (8 atoms, 560 k-points): 41 s on 4 vCPUs (AMD EPYC).", "Together these used 16 vCPU-minutes."]}}